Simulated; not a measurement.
{"material": "amorphous C₇₈H₁₄Si₈ at 2.128 g/cm³", "family": "covalent amorphous films", "design": {"base": "C", "second": "H", "second_percent": 14, "third": "Si", "third_percent": 8, "fourth": null, "fourth_percent": 0, "packing": 72}, "nominal_atomic_percent": {"C": 78.0, "H": 14.0, "Si": 8.0}, "method": "One cell of this glass, which learned potentials quenched from the melt and DFT then relaxed. One cell's values scatter about the glass's. Springs hindered gas molecules from forming while it was hot, and where there is Si they also hinder any O from bonding to C or H. The density is an input. So fast a quench leaves far more dangling bonds than a real film has, and the composition may really crystallise or unmix. VASP then calculated the cells in r²SCAN+rVV10 at one k-point, without spin. A cell counts as relaxed if no force is over 0.15 eV/Å. A learned potential proposes how the ions follow a strain or a field, and directions in which it slides are pinned. That can leave one cell's modulus a fifth too high. The moduli are Voigt's averages, an upper bound. Neighbours are counted within 0.4 Å of the sum of their covalent radii but not across four-membered rings, and their means are over the atoms other than hydrogen. The mean bond length averages each kind of bond's median, and leaves out bonds to hydrogen. The formation energy is from the elements' crystals and molecules, whose runs had their own cutoff and k-meshes, with no correction. The electrons' responses are plain r²SCAN's. The spectrum is of independent electrons on a finer mesh, with the empty bands raised by HSE06's shift. The index is at 633 nm, from ε∞ in a finite field, with that spectrum's dispersion. A defect's absorption can pull a cell's index below √ε∞.", "check_against_measurements": {"summary": "Against measurements on deposited films, at their measured densities, this method's mean error, and its root-mean-square error in a change, were: Young's modulus 15% high and 31% (9 cases, and 4 with no value); index 31% high and 76% (10 cases, and 7 with no value); dielectric constant κ 4% low and 23% (13 cases, and 1 with no value). Over amorphous materials of all sorts, they were 1% high and 2% for 50 bond lengths, and 1% high and 13% for 53 coordination numbers. The index did no better than predicting no change. No formation energy or thermal conductivity was compared.", "properties": {"Young's modulus": {"bar": "missed, with an error in a change of 31%, against a bar of 22% and 143% for predicting no change", "least_change_taken_as_resolved": "37%"}, "dielectric constant κ": {"bar": "missed, with an error in a change of 23%, against a bar of 15% and 40% for predicting no change", "least_change_taken_as_resolved": "27%"}, "mean bond length": {"bar": "missed, with an error in a change of 2.7% among films, against a bar of 2% and 22% for predicting no change", "least_change_taken_as_resolved": "4%"}, "mean coordination number": {"bar": "missed, with an error in a change of 13% (15% among films), against a bar of 10% and 69% for predicting no change", "least_change_taken_as_resolved": "17%"}}, "failed": {"refractive index": "an error in a change of 76%, against a bar of 3.5% and 18% for predicting no change"}}, "atoms_in_the_cell": {"C": 88, "H": 16, "Si": 9}, "density_g_per_cm3": 2.128, "youngs_modulus_gpa": 201.211, "mean_coordination": 3.258, "mean_bond_length_angstrom": 1.545, "formation_energy_ev_per_atom": 0.402, "pressure_gpa": 2.083, "bulk_modulus_gpa": 135.417, "shear_modulus_gpa": 80.333, "hse06_gap_between_levels_at_gamma_ev": 0.359, "failures": ["It gave no response to a field. Its gap in r²SCAN is under 0.25 eV, which is too narrow for a finite field."], "structure_from_the_learned_potential": {"cubic_cell_side_angstrom": 10.114, "positions_angstrom": {"C": [[8.332, 2.556, 6.755], [8.153, 6.754, 2.609], [1.81, 3.062, 1.639], [1.903, 2.085, 9.194], [1.13, 0.537, 7.535], [3.137, 5.836, 1.972], [3.456, 8.081, 6.327], [7.295, 6.504, 5.654], [1.076, 1.387, 0.018], [0.375, 6.372, 9.234], [1.422, 7.525, 3.442], [9.309, 6.152, 9.953], [2.445, 2.126, 5.538], [8.78, 0.038, 6.284], [2.303, 5.335, 3.018], [0.086, 0.488, 9.673], [6.385, 2.599, 8.261], [1.578, 7.473, 7.404], [8.221, 0.966, 2.659], [7.754, 9.297, 8.495], [0.402, 7.331, 8.138], [3.579, 4.915, 0.873], [5.221, 1.006, 9.639], [3.402, 2.92, 4.664], [5.36, 9.916, 0.149], [6.703, 8.18, 1.183], [2.436, 6.28, 7.308], [1.812, 5.051, 7.338], [9.22, 4.828, 6.181], [8.076, 6.69, 9.504], [4.715, 2.323, 4.365], [7.111, 1.214, 3.473], [4.09, 2.6, 7.481], [7.818, 7.945, 1.903], [5.778, 3.17, 4.076], [8.564, 3.851, 8.83], [1.892, 0.522, 2.113], [2.75, 3.774, 0.645], [6.305, 1.872, 9.402], [5.599, 7.291, 0.871], [5.764, 6.093, 0.213], [3.26, 7.249, 1.82], [2.838, 3.146, 9.521], [3.732, 6.775, 6.791], [9.059, 4.496, 3.156], [7.01, 2.647, 3.695], [6.395, 9.098, 4.412], [8.042, 1.26, 6.666], [4.044, 0.11, 5.283], [5.586, 5.146, 7.538], [5.993, 7.006, 5.867], [6.88, 4.67, 7.183], [9.244, 9.706, 0.333], [8.881, 2.238, 2.432], [2.853, 0.706, 5.87], [4.366, 8.891, 5.618], [9.334, 8.053, 7.943], [4.199, 9.164, 0.533], [3.82, 3.51, 8.568], [5.605, 8.306, 5.254], [9.536, 3.268, 6.251], [4.93, 0.916, 4.529], [2.146, 8.521, 6.683], [7.826, 4.474, 10.065], [9.065, 9.512, 7.663], [2.368, 8.092, 2.559], [5.373, 2.325, 7.252], [6.146, 0.33, 4.083], [0.032, 0.204, 8.308], [4.288, 7.897, 1.026], [8.172, 7.808, 8.616], [7.836, 9.738, 9.889], [1.708, 9.919, 6.368], [7.519, 3.418, 7.771], [6.651, 9.435, 0.481], [8.223, 3.23, 3.188], [1.423, 6.163, 3.734], [2.946, 1.899, 6.929], [7.065, 5.762, 9.838], [4.628, 5.219, 10.016], [1.953, 1.57, 7.923], [5.077, 6.277, 6.756], [8.579, 5.543, 2.194], [1.558, 1.619, 1.357], [8.995, 5.038, 0.808], [7.74, 5.318, 6.276], [4.7, 4.588, 8.745], [2.259, 9.48, 2.373]], "H": [[3.565, 3.899, 5.144], [1.327, 6.035, 9.629], [7.129, 0.982, 7.152], [5.626, 4.244, 4.125], [6.802, 9.49, 8.006], [2.358, 4.189, 6.997], [0.197, 3.089, 7.05], [8.083, 9.49, 5.772], [7.242, 3.726, 0.478], [3.245, 9.639, 0.385], [5.663, 1.738, 6.402], [4.246, 1.232, 9.25], [9.619, 8.7, 0.081], [7.134, 1.843, 10.099], [9.039, 2.929, 9.196], [7.319, 8.71, 4.01]], "Si": [[8.908, 9.476, 2.123], [10.004, 3.572, 1.759], [0.206, 0.234, 5.241], [8.523, 7.113, 4.412], [2.131, 3.534, 3.39], [9.949, 5.433, 4.547], [10.065, 4.917, 7.857], [0.023, 8.639, 3.834], [0.639, 2.479, 4.9]]}}, "structure_relaxed_by_dft": {"cubic_cell_side_angstrom": 10.114, "positions_angstrom": {"C": [[8.352, 2.564, 6.763], [8.153, 6.781, 2.626], [1.798, 3.076, 1.634], [1.894, 2.075, 9.192], [1.145, 0.503, 7.546], [3.148, 5.828, 1.967], [3.458, 8.08, 6.314], [7.321, 6.517, 5.66], [1.051, 1.389, 0.007], [0.37, 6.427, 9.277], [1.464, 7.506, 3.486], [9.288, 6.163, 9.94], [2.446, 2.141, 5.552], [8.79, 0.041, 6.242], [2.345, 5.329, 3.04], [0.051, 0.496, 9.659], [6.413, 2.555, 8.28], [1.586, 7.497, 7.412], [8.267, 0.959, 2.67], [7.719, 9.284, 8.413], [0.393, 7.36, 8.149], [3.564, 4.917, 0.856], [5.225, 1.039, 9.725], [3.4, 2.938, 4.68], [5.319, 9.875, 0.057], [6.682, 8.187, 1.178], [2.445, 6.291, 7.323], [1.82, 5.068, 7.39], [9.237, 4.848, 6.203], [8.043, 6.682, 9.456], [4.717, 2.339, 4.362], [7.121, 1.229, 3.452], [4.101, 2.564, 7.486], [7.797, 7.963, 1.917], [5.776, 3.182, 4.052], [8.548, 3.825, 8.859], [1.914, 0.525, 2.071], [2.738, 3.774, 0.641], [6.358, 1.863, 9.431], [5.573, 7.302, 0.851], [5.74, 6.1, 0.197], [3.254, 7.243, 1.807], [2.839, 3.137, 9.52], [3.736, 6.779, 6.784], [9.06, 4.516, 3.16], [7.007, 2.66, 3.645], [6.413, 9.116, 4.41], [8.055, 1.272, 6.635], [4.039, 0.113, 5.258], [5.583, 5.146, 7.519], [6.004, 7.004, 5.845], [6.883, 4.657, 7.177], [9.232, 9.67, 0.296], [8.956, 2.22, 2.485], [2.852, 0.711, 5.88], [4.364, 8.889, 5.59], [9.329, 8.048, 7.919], [4.138, 9.155, 0.456], [3.822, 3.502, 8.562], [5.611, 8.303, 5.229], [9.563, 3.286, 6.295], [4.92, 0.925, 4.505], [2.133, 8.521, 6.667], [7.815, 4.472, 10.077], [9.056, 9.509, 7.612], [2.383, 8.066, 2.576], [5.372, 2.221, 7.299], [6.151, 0.343, 4.064], [0.019, 0.195, 8.291], [4.244, 7.898, 0.966], [8.144, 7.802, 8.573], [7.806, 9.715, 9.819], [1.692, 9.925, 6.345], [7.521, 3.411, 7.775], [6.62, 9.382, 0.388], [8.252, 3.231, 3.192], [1.477, 6.142, 3.79], [2.958, 1.86, 6.932], [7.041, 5.761, 9.831], [4.602, 5.229, 9.995], [1.958, 1.541, 7.932], [5.086, 6.268, 6.728], [8.56, 5.556, 2.201], [1.544, 1.623, 1.351], [8.972, 5.055, 0.816], [7.755, 5.325, 6.288], [4.683, 4.598, 8.718], [2.202, 9.457, 2.34]], "H": [[3.579, 3.914, 5.173], [1.32, 6.12, 9.709], [7.148, 0.981, 7.127], [5.623, 4.261, 4.092], [6.769, 9.483, 7.914], [2.35, 4.193, 7.043], [0.2, 3.114, 7.132], [8.083, 9.504, 5.724], [7.236, 3.733, 0.517], [3.182, 9.643, 0.329], [5.605, 1.497, 6.535], [4.231, 1.434, 9.596], [9.66, 8.679, 0.067], [7.196, 1.836, 0.017], [9.016, 2.903, 9.234], [7.377, 8.76, 4.075]], "Si": [[8.908, 9.469, 2.092], [10.0, 3.584, 1.77], [0.212, 0.229, 5.192], [8.574, 7.119, 4.422], [2.146, 3.537, 3.384], [9.981, 5.426, 4.561], [10.051, 4.911, 7.898], [0.064, 8.652, 3.78], [0.653, 2.482, 4.957]]}}, "run_times": ["melt and quenches on learned NEPs in LAMMPS, and an anneal on PET-MAD-S 1.6, 6 runs (113 to 114 atoms): 3,623 to 3,781 s each on 4 vCPUs (Intel Xeon).", "r²SCAN+rVV10 relaxation in VASP, 4 runs (113 to 114 atoms): 300 to 638 s each on 16 vCPUs (AMD EPYC, Intel Xeon).", "a step, with no result, 3 runs: 35 to 5,634 s each on 16 vCPUs (AMD EPYC, Intel Xeon).", "r²SCAN+rVV10 elastic constants in VASP, 4 runs (113 to 114 atoms): 606 to 1,197 s each on 16 vCPUs (AMD EPYC, Intel Xeon).", "HSE06 levels in VASP, 3 runs (113 atoms): 100 to 206 s each on 16 vCPUs (AMD EPYC).", "r²SCAN optical spectrum in VASP, 3 runs (113 atoms): 479 to 588 s each on 16 vCPUs (AMD EPYC)."]}